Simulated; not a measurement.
{"formula": "Yb3Pd2Ga9", "space_group": "Immm", "property": "surface energy and work function", "of": {"face": "(0 1 1)", "termination": "half a plane of Ga, with Ga at 0.61 Å and Pd at 1.38 Å beneath it as cut"}, "method": {"name": "r²SCAN on a slab", "program": "dft", "known_error": "In our r²SCAN tests, work functions were 0.2 eV too low on average and up to 0.7 (37 faces of 16 crystals), and five elements' mean surface energies within 21% of measurement; compounds' are untested."}, "notes": ["The surface stress is rough: in our test on one face of a metal, it went from 0.8 to 1.9 N/m with the mesh and the thickness.", "The cut leaves half of one plane on each side, and a face that ends in a whole plane can have very different values.", "The cut breaks 18.1 Yb–Ga (3.07 to 3.27 Å), 12.1 Ga–Ga (2.70 Å), 6.0 Pd–Ga (2.73 Å) and 6.0 Yb–Pd (3.05 Å) bonds per nm², for the two new faces together.", "The slab is bare and stoichiometric. A learned potential (PET-OMat) chose its cut and starting positions, from which r²SCAN relaxed it. A reconstruction may have been missed, and no other thickness was tried.", "The values leave out spin–orbit coupling.", "The remaining notes are on the crystal's structure and ground state.", "r²SCAN binds trivalent Yb too weakly, by about 0.6 eV for each Yb atom beyond its usual error, and divalent YbCl₂ by 0.4, in our tests against measurement. It also puts Yb's filled 4f levels too high, which narrows the gap of a compound of divalent Yb or closes it."], "caution": "The crystal's structure or ground state is in some doubt; see the notes after the results.", "values": {"surface_energy_J_per_m2": 1.17, "work_function_eV": 4.17, "tensile_surface_stress_averaged_over_directions_N_per_m": 0.6, "outer_atoms_move_out_from_slab_middle_A": {"Ga": -0.28}}, "structure": {"cell": {"a": 4.222, "b": 9.548, "c": 12.441}, "sites": [["Yb", "2a", 0, 0, 0], ["Yb", "4i", 0, 0, 0.299], ["Pd", "4h", 0, 0.182, 0.5], ["Ga", "2d", 0.5, 0, 0.5], ["Ga", "8l", 0, 0.2817, 0.1379], ["Ga", "8l", 0, 0.3668, 0.3447]], "relaxed_in": "r²SCAN", "starting_structure": "a calculated one from the Materials Project", "slab": {"atoms": 56, "thickness_A": 15.1, "surface_cell": {"a": 8.12, "b": 8.44, "gamma": 105.1}}}, "ground_state": {"method": "r²SCAN", "program": "dft", "energy_above_hull_meV_per_atom": 0, "magnetic_order": "none"}, "notes_on_the_results": {"notes": ["Another cut of this face gives 1.12 J/m², as the mean of its two sides.", "Another cut of this face gives 1.17 J/m², as the mean of its two sides.", "The remaining notes are on the crystal's structure and ground state.", "Spin–orbit coupling takes the ground state's density of states at the Fermi level from 0.56 to 1.77 per eV per atom. So large a change may come from a sharp peak, and is then unreliable."]}, "run_times": {"this_property": ["The learned potential PET-OMat, first guess at the structure, which DFT may not use (14 atoms): 8 s on 4 vCPUs (AMD EPYC).", "The learned potential PET-OMat, screening and relaxations of candidate slabs, 4 runs (at most 112 atoms): from 37 s (1 face) to 5.1 min (14 faces) on 16 vCPUs (AMD EPYC), summing to 9.3 min.", "r²SCAN relaxation in a fixed cell, 5 runs (cell with vacuum): from 42 s (28 atoms, 36 k-points, 5 steps) to 11 min (56 atoms, 25 k-points, 6 steps) on 16 vCPUs (Intel Xeon), summing to 21 min.", "r²SCAN single point, 9 runs: from 54 s (70 atoms, 30 k-points, cell with vacuum) to 9.1 min (56 atoms, 49 k-points, cell with vacuum) on 16 vCPUs, summing to 29 min.", "Together these used 16 vCPU-hours.", "These runs were for 5 cuts of its faces together."]}}